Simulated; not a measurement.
{"subject": "A step of wet etching: the Si–Si bond of Si(SiH₃)₂(OH)–SiH₃, attacked in water by HF₂⁻, with no further water molecules", "context": "The cluster is a free molecule that stands for one site of silicon, with no lattice to hold it. The etchant is met in buffered and dilute HF. Clusters and etchants are crossed systematically, so this needn't be a workable etch, and one step's rate isn't a film's etch rate.", "cluster_smiles": "O[Si:1]([SiH3])([SiH3])[SiH3:2]", "etchant_smiles": "[F-:3].F", "numbered_atoms": "1 is the centre, 2 leaves it, and 3 or an atom like it attacks. Protons on N, O, S and halogens are free to move, so the names are of the starting forms.", "total_charge": -1, "method": {"search": "A learned potential (OrbMol-v2), with a correction for the solvent that we fitted to DFT, searched at random for the complexes, intermediates and saddles, with protons passing directly or by way of the other molecules. It kept only paths on which the named etchant breaks the named bond, though a water may bind the centre too, and which leave the cluster's other bonds whole. So an attack by another of the molecules, on another bond or on a capping group may be faster. Most of that search ran on a quicker network that we taught to copy the potential, which then refined the lowest. All structures are closed shells, so no path by way of radicals, or of the solid's own electrons and holes, was searched.", "structures_and_vibrations": "B3LYP-D4 in PySCF, in a C-PCM continuum of water with SMD's radii (but at least 2 Å for metals), then converged the lowest candidates, followed each saddle downhill to both its ends by relaxations in short steps, and gave the vibrations, by differences of its forces. Its basis is def2-SVP on H to F, and def2-TZVP on heavier atoms without the main groups' f functions, with diffuse functions on N, chalcogens and halogens. Every structure, vibration and energy here is from DFT or beyond. ", "energies": "Final energies are single points by PySCF, in the def2-TZVPD basis with density fitting, in SMD's continuum of water at 25 °C, with SMD18's radii for Br and I and at least 2 Å for each metal. Elements past Kr have def2's scalar-relativistic core potentials, and there is no other relativity, no spin–orbit coupling and no counterpoise correction. The second continuum is C-PCM, with 1.2 times the van der Waals radii (1.32 Å for H, and at least 2.4 Å for metals) and no surface tensions. The values in a vacuum are on the same structures. There most ions with two or more negative charges don't bind their last electrons, which only the basis holds in. CCSD(T) is a composite estimate of its basis limit in a vacuum, with ωB97M-V's solvation energy added: Hartree–Fock in quadruple zeta, MP2's correlation extrapolated from triple and quadruple zeta (both by PySCF), and Psi4's DLPNO-CCSD(T) less its local MP2 in triple zeta, with its normal cut-offs, but for a tight one on pairs and looser ones on triples. The bases are jun-cc-pV(n+d)Z for H, B to F and Al to Cl, cc-pwCVnZ for the d block, and aug-cc-pwCVnZ less its highest diffuse shell for the heavier p block, with core potentials from Cu on. The d block's outer cores and the heavier p block's d shells are correlated, and other cores are frozen. On 14 small reactions of ours, the local approximation was 0.014 eV (0.6% of their mean size) from canonical CCSD(T) on average, and at most 0.04 eV (3%), and bound every complex a little too weakly.", "charges_and_bond_orders": "Charges, Wiberg's bond orders (both in intrinsic atomic orbitals) and frontier levels are ωB97M-V's in SMD. Atoms are numbered by their lines in that point's own structure, and angles are in degrees.", "free_energies": "A free energy adds to each method's energy the zero-point and thermal terms of a rigid rotor and harmonic oscillator, with Grimme's free-rotor entropy for soft modes, at 1 mol/L. Each state is the lowest arrangement that was found for it, with no symmetry number or entropy of conformers, so values are for one bond. Changes of conformer and of hydrogen bonds, the moves of protons away from an intermediate's centre or within the reactants' and products' complexes, and a metal's uptake of water are all taken to be fast.", "barriers_and_rates": "The barrier is the largest rise in free energy along the path, from the separate reactants, their complex, or any intermediate that is reached before that rise's top. B3LYP-D4, with estimated thermal terms, judges which minima off the path are so reached. But where such a minimum seemed deep enough to raise the barrier, and its way in lay within about 30 kJ/mol of that top, ωB97M-V at 25 °C settles it for all methods. Every method's barrier is along the path that is lowest by ωB97M-V, which needn't be its own lowest. Rates are Eyring's, with no tunnelling or recrossing. The continuum is that of pure water at 25 °C at every temperature, which is a rough stand-in for a hot or concentrated bath, and its own entropy is counted in the energy. Bringing molecules together costs a gas's entropy here, so a barrier from the separate reactants probably grows too fast with temperature, by roughly 15 kJ/mol in 100 K, and these rates give no reliable activation energy."}, "known_errors": "These calculations missed their check against measurements, in every method. On 31 measured rates of molecules in water, ωB97M-V's barriers are 13 kJ/mol (17%) off on average, which is over a hundredfold in rate. It orders 49 of 53 clearly different pairs of molecules' rates rightly, but its differences are about as far off as the measured ones are large. Against 19 etch rates of Si, Ge and their compounds, each taken as one site's barrier, it's 27 kJ/mol (30%) off, and orders only 16 of 21 clear pairs rightly, so it doesn't predict selectivities. Its 22 activation energies are 30 kJ/mol (51%) too low on average. No molecule tested an oxidation, fluoride's attack on Si, or any bond of Si or Ge but Si–O, and nothing tested HfO₂, ZrO₂, a low-k film or any III–V compound but AlN. For Si–Si and Si–H bonds, ωB97M-V's barriers are 4 kJ/mol (5%) off on average against five etch rates of silicon, in baths with no oxidant. The continuum alone hydrates a small ion too weakly, so with few waters the separate reactants lie too high, by tens of kJ/mol where there are none, and the levels above them are too low. The barrier can still be much higher, with so little water to carry a proton or hydrate the group that leaves. In our own tests, three new searches in place of the one, with an earlier and less thorough way of following them up, moved 102 barriers by 4 kJ/mol (6%) on average, 13 of them by over 10, and by at most 26. Converging and vibrating the structures again in a triple-zeta basis on every atom moved 21 smaller cases' barriers by 1.2 kJ/mol (1.4%) on average, and by at most 4. The forces leave out the grid's response. Adding it, on a finer grid, moved 34 structures' free energies by 0.3 kJ/mol on average (0.4% of a typical barrier), and by at most 3.", "separate_reactants": {"about": "The zero of every level is the cluster alone at 1 mol/L, and the etchant together with its waters at 1 mol/L, each in the continuum.", "cluster": {"centre": "Si2", "centre's_charge": 0.52, "centre's_neighbours": [{"atoms": "Si2–Si5", "group": "SiH₃, which leaves", "length_ang": 2.355, "bond_order": 0.95, "charge": 0.36}, {"atoms": "Si2–O1", "group": "OH", "length_ang": 1.682, "bond_order": 0.74, "charge": -0.9, "hydrogen_bonds_accepted": 0, "angle_from_the_leaving_atom": 111}, {"atoms": "Si2–Si3", "group": "SiH₃", "length_ang": 2.348, "bond_order": 0.97, "charge": 0.39, "angle_from_the_leaving_atom": 110}, {"atoms": "Si2–Si4", "group": "SiH₃", "length_ang": 2.355, "bond_order": 0.95, "charge": 0.36, "angle_from_the_leaving_atom": 109}], "highest_filled_eV": -9.275, "lowest_empty_eV": 0.667}, "etchant_with_its_waters": {"molecules": "HF₂⁻", "highest_filled_eV": -11.583}}, "mechanism": "associative: the centre takes a new group, and the bond breaks afterwards", "lowest_path_found": [{"point": "the reactants' complex", "molecules": "Si₄H₁₀O + HF₂⁻", "free_energy_at_25_C_kJ_per_mol": {"ωB97M-V": 4.2, "PBE0-D3(BJ)": 2.9, "r²SCAN-D4": -1.3, "LC-ωPBE-D3(BJ)": 8.0, "CCSD(T)": 3.7, "ωB97M-V in C-PCM": 4.1}, "energy_without_thermal_terms_by_ωB97M-V_kJ_per_mol": -34.1, "centre": "Si2", "centre's_charge": 0.53, "centre's_neighbours": [{"atoms": "Si2–Si5", "group": "SiH₃, which leaves", "length_ang": 2.356, "bond_order": 0.95, "charge": 0.34}, {"atoms": "Si2–O1", "group": "OH", "length_ang": 1.662, "bond_order": 0.77, "charge": -0.94, "hydrogen_bonds_accepted": 0, "angle_from_the_leaving_atom": 112}, {"atoms": "Si2–Si3", "group": "SiH₃", "length_ang": 2.348, "bond_order": 0.97, "charge": 0.38, "angle_from_the_leaving_atom": 109}, {"atoms": "Si2–Si4", "group": "SiH₃", "length_ang": 2.356, "bond_order": 0.94, "charge": 0.34, "angle_from_the_leaving_atom": 108}]}, {"point": "saddle 1", "what": "Between the two ends of its descents, Si2–F6 forms and H8 moves from F6 to O1.", "unstable_mode_per_cm": "141i", "that_mode_mostly_changes": ["Si2–F6", "F6–H8"], "free_energy_at_25_C_kJ_per_mol": {"ωB97M-V": 54.8, "PBE0-D3(BJ)": 64.0, "r²SCAN-D4": 56.4, "LC-ωPBE-D3(BJ)": 65.3, "CCSD(T)": 60.5, "ωB97M-V in C-PCM": 53.2}, "energy_without_thermal_terms_by_ωB97M-V_kJ_per_mol": 8.2, "centre": "Si2", "centre's_charge": 0.58, "centre's_neighbours": [{"atoms": "Si2–Si5", "group": "SiH₃, which leaves", "length_ang": 2.37, "bond_order": 0.92, "charge": 0.3}, {"atoms": "Si2–O1", "group": "OH", "length_ang": 1.71, "bond_order": 0.67, "charge": -0.83, "hydrogen_bonds_accepted": 1, "angle_from_the_leaving_atom": 100}, {"atoms": "Si2–Si3", "group": "SiH₃", "length_ang": 2.34, "bond_order": 0.95, "charge": 0.38, "angle_from_the_leaving_atom": 106}, {"atoms": "Si2–Si4", "group": "SiH₃", "length_ang": 2.341, "bond_order": 0.95, "charge": 0.38, "angle_from_the_leaving_atom": 106}, {"atoms": "Si2–F6", "group": "F", "length_ang": 2.326, "bond_order": 0.13, "charge": -0.79, "hydrogen_bonds_accepted": 0, "angle_from_the_leaving_atom": 173}], "other_changing_bonds": [{"atoms": "F6–H8", "length_ang": 1.81, "bond_order": 0.07}]}, {"point": "intermediate 1", "what": "an adduct", "molecules": "Si₄H₁₀OF⁻ + HF", "free_energy_at_25_C_kJ_per_mol": {"ωB97M-V": 18.8, "PBE0-D3(BJ)": 29.4, "r²SCAN-D4": 21.1, "LC-ωPBE-D3(BJ)": 29.6, "CCSD(T)": 27.5, "ωB97M-V in C-PCM": 18.6}, "energy_without_thermal_terms_by_ωB97M-V_kJ_per_mol": -25.3, "centre": "Si2", "centre's_charge": 0.6, "centre's_neighbours": [{"atoms": "Si2–Si5", "group": "SiH₃, which leaves", "length_ang": 2.349, "bond_order": 0.95, "charge": 0.36}, {"atoms": "Si2–O1", "group": "OH", "length_ang": 1.954, "bond_order": 0.39, "charge": -0.84, "hydrogen_bonds_accepted": 1, "angle_from_the_leaving_atom": 88}, {"atoms": "Si2–Si3", "group": "SiH₃", "length_ang": 2.35, "bond_order": 0.95, "charge": 0.37, "angle_from_the_leaving_atom": 119}, {"atoms": "Si2–Si4", "group": "SiH₃", "length_ang": 2.349, "bond_order": 0.95, "charge": 0.36, "angle_from_the_leaving_atom": 120}, {"atoms": "Si2–F6", "group": "F", "length_ang": 1.795, "bond_order": 0.4, "charge": -0.69, "hydrogen_bonds_accepted": 0, "angle_from_the_leaving_atom": 93}]}, {"point": "saddle 2", "what": "Between the two ends of its descents, Si2–Si5 breaks, H8 moves from O1 to Si5 and H18 moves from F7 to O1.", "unstable_mode_per_cm": "57i", "that_mode_mostly_changes": ["Si2–Si5", "Si5–H8"], "free_energy_at_25_C_kJ_per_mol": {"ωB97M-V": 60.2, "PBE0-D3(BJ)": 70.7, "r²SCAN-D4": 63.1, "LC-ωPBE-D3(BJ)": 86.5, "CCSD(T)": 63.6, "ωB97M-V in C-PCM": 57.4}, "energy_without_thermal_terms_by_ωB97M-V_kJ_per_mol": 22.1, "centre": "Si2", "centre's_charge": 1.11, "centre's_neighbours": [{"atoms": "Si2–Si5", "group": "SiH₃, which leaves", "length_ang": 3.685, "bond_order": 0.07, "charge": -0.25}, {"atoms": "Si2–O1", "group": "OH", "length_ang": 1.672, "bond_order": 0.69, "charge": -0.87, "hydrogen_bonds_accepted": 1, "angle_from_the_leaving_atom": 62}, {"atoms": "Si2–Si3", "group": "SiH₃", "length_ang": 2.359, "bond_order": 0.93, "charge": 0.33, "angle_from_the_leaving_atom": 86}, {"atoms": "Si2–Si4", "group": "SiH₃", "length_ang": 2.356, "bond_order": 0.94, "charge": 0.33, "angle_from_the_leaving_atom": 75}, {"atoms": "Si2–F6", "group": "F", "length_ang": 1.64, "bond_order": 0.61, "charge": -0.59, "hydrogen_bonds_accepted": 0, "angle_from_the_leaving_atom": 162}], "other_changing_bonds": [{"atoms": "O1–H8", "length_ang": 1.029, "bond_order": 0.65}, {"atoms": "O1–H18", "length_ang": 1.496, "bond_order": 0.2}, {"atoms": "Si5–H8", "length_ang": 2.251, "bond_order": 0.19}, {"atoms": "F7–H18", "length_ang": 0.984, "bond_order": 0.6}]}, {"point": "the products' complex", "molecules": "Si₃H₇OF₂⁻ + SiH₄", "free_energy_at_25_C_kJ_per_mol": {"ωB97M-V": -113.2, "PBE0-D3(BJ)": -75.0, "r²SCAN-D4": -97.4, "LC-ωPBE-D3(BJ)": -86.8, "CCSD(T)": -102.5, "ωB97M-V in C-PCM": -109.0}, "energy_without_thermal_terms_by_ωB97M-V_kJ_per_mol": -154.4, "centre": "Si2", "centre's_charge": 1.22, "centre's_neighbours": [{"atoms": "Si2–Si5", "group": "SiH₄, which leaves", "length_ang": 4.433, "bond_order": 0, "charge": 0.57}, {"atoms": "Si2–O1", "group": "OH", "length_ang": 1.697, "bond_order": 0.69, "charge": -0.92, "hydrogen_bonds_accepted": 0}, {"atoms": "Si2–Si3", "group": "SiH₃", "length_ang": 2.361, "bond_order": 0.9, "charge": 0.27}, {"atoms": "Si2–Si4", "group": "SiH₃", "length_ang": 2.361, "bond_order": 0.9, "charge": 0.27}, {"atoms": "Si2–F6", "group": "F", "length_ang": 1.747, "bond_order": 0.44, "charge": -0.67, "hydrogen_bonds_accepted": 0}, {"atoms": "Si2–F7", "group": "F", "length_ang": 1.797, "bond_order": 0.41, "charge": -0.68, "hydrogen_bonds_accepted": 0}]}], "barrier": {"at_25_C_kJ_per_mol": {"ωB97M-V": 60.2, "PBE0-D3(BJ)": 70.7, "r²SCAN-D4": 64.4, "LC-ωPBE-D3(BJ)": 86.5, "CCSD(T)": 63.6, "ωB97M-V in C-PCM": 57.4}, "range_over_the_methods_kJ_per_mol": 29.1, "that_range_as_percent_of_ωB97M-V's_barrier": 48, "by_ωB97M-V_it_runs": "from the separate reactants to saddle 2", "its_parts_by_ωB97M-V_kJ_per_mol": {"energy_in_a_vacuum": -105.2, "the_continuum": 127.3, "zero_point_energy": 1.8, "thermal_enthalpy": 1.4, "minus_T_times_entropy": 34.9}, "the_same_rise_by_the_structures'_B3LYP-D4_kJ_per_mol": 81.9}, "rates": [{"celsius": 25, "barrier_by_ωB97M-V_kJ_per_mol": 60.2, "log10_of_the_rate_per_second_with_1_mol_per_L_of_etchant": {"ωB97M-V": 2.2, "PBE0-D3(BJ)": 0.4, "r²SCAN-D4": 1.5, "LC-ωPBE-D3(BJ)": -2.4, "CCSD(T)": 1.6, "ωB97M-V in C-PCM": 2.7}, "log10_of_the_dilute_rate_constant_from_the_separate_reactants_by_ωB97M-V_L_per_mol_s": 2.2}, {"celsius": 80, "barrier_by_ωB97M-V_kJ_per_mol": 67.1, "log10_of_the_rate_per_second_with_1_mol_per_L_of_etchant": {"ωB97M-V": 2.9, "PBE0-D3(BJ)": 1.4, "r²SCAN-D4": 2.5, "LC-ωPBE-D3(BJ)": -0.9, "CCSD(T)": 2.4, "ωB97M-V in C-PCM": 3.4}}], "net_reaction": {"about": "That bond's reaction with the neutral reagent, between separate molecules in the continuum with no explicit water, each at 1 mol/L but for water, which is pure. Against eight measured equilibria, ωB97M-V's net reactions are 28 kJ/mol (109%) too favourable for the four in which HF replaces a borate's OH, and 6 (47%) off on average for the rest. Against the NBS tables (Wagman et al., J. Phys. Chem. Ref. Data 11, Suppl. 2, 1982), ωB97M-V in SMD hydrates a lone HF 14 kJ/mol (43%) too weakly, and a water 4 kJ/mol (16%) too strongly, which by itself makes the side with HF too high.", "smiles": "F + O[Si]([SiH3])([SiH3])[SiH3] >> O[Si](F)([SiH3])[SiH3] + [SiH4]", "free_energy_at_25_C_kJ_per_mol": {"ωB97M-V": -133.3, "PBE0-D3(BJ)": -108.3, "r²SCAN-D4": -126.1, "LC-ωPBE-D3(BJ)": -116.9, "CCSD(T)": -126.3, "ωB97M-V in C-PCM": -134.7}, "energy_without_thermal_terms_by_ωB97M-V_kJ_per_mol": -126.2}, "other_saddles_or_held_points": {"about": "These are the structures' own B3LYP-D4 energies, with no thermal terms, above the reactants' complex. None is on the paths above.", "list": [{"between": ["the products' complex", "an intermediate with the bond broken and a new group on the centre"], "is_a_saddle": true, "energy_kJ_per_mol": 70.3, "changing_bonds_ang": ["Si–H 1.82", "F–H 1.18"]}, {"between": ["intermediate 1", "an intermediate with the bond broken and a new group on the centre"], "is_a_saddle": true, "energy_kJ_per_mol": 96.6, "changing_bonds_ang": ["Si–Si 3.72"]}]}, "starts_in_the_search": 9768, "series": ["Si–SiH₃, with OH or SiH₃ on the centre, in which what changes is the number of SiH₃ groups on the centre", "Si(OH)–SiH₃, with SiH₃ or GeH₃ on the centre, in which what changes is the number of GeH₃ groups on the centre", "M(OH) with three M′H₃ groups, one of which leaves, in which what changes is the elements M and M′", "Si(SiH₃)(OH)R–SiH₃, in which what changes is the group R on the centre", "Si(SiH₃)₂(OH)–SiH₃ with each etchant"], "structures_ang": {"the separate cluster": ["O 1.769 0.957 -0.796", "Si 0.400 0.199 -0.180", "Si 0.738 -2.098 -0.523", "Si 0.139 0.630 2.121", "Si -1.545 0.896 -1.312", "H 1.812 1.925 -0.749", "H 1.955 -2.570 0.191", "H -0.440 -2.839 0.001", "H 0.890 -2.403 -1.970", "H 1.317 0.153 2.893", "H -0.026 2.088 2.373", "H -1.073 -0.075 2.619", "H -1.761 2.358 -1.143", "H -2.724 0.178 -0.758", "H -1.449 0.602 -2.767"], "the reactants' complex": ["O 1.485 0.013 0.889", "Si 0.203 -0.499 -0.039", "Si 0.937 -2.329 -1.314", "Si -1.624 -1.184 1.282", "Si -0.558 1.185 -1.500", "F 1.097 2.148 2.218", "F 1.075 4.141 1.045", "H 1.349 0.853 1.425", "H -0.192 -2.837 -2.138", "H 1.415 -3.436 -0.441", "H 2.049 -1.943 -2.225", "H -1.250 -2.305 2.188", "H -2.131 -0.065 2.123", "H -2.735 -1.645 0.404", "H 0.546 1.693 -2.359", "H -1.622 0.635 -2.383", "H -1.128 2.339 -0.752", "H 1.084 3.237 1.576"], "saddle 1": ["O -0.264 1.456 0.969", "Si -0.170 0.048 0.004", "Si -2.013 -1.380 0.194", "Si 0.517 0.399 -2.206", "Si 1.630 -1.056 1.081", "F -1.902 1.332 -0.870", "F 1.510 2.711 2.102", "H -0.986 1.978 0.553", "H -2.666 -1.626 -1.120", "H -3.019 -0.792 1.120", "H -1.649 -2.719 0.748", "H 1.796 -0.302 -2.529", "H -0.492 -0.079 -3.189", "H 0.753 1.851 -2.440", "H 2.919 -0.305 1.026", "H 1.375 -1.359 2.520", "H 1.870 -2.365 0.403", "H 0.792 2.209 1.635"], "intermediate 1": ["O 0.754 1.172 0.400", "Si -0.374 -0.375 0.012", "Si 1.471 -1.784 0.374", "Si -0.786 0.537 -2.114", "Si -1.713 0.248 1.838", "F -1.351 -1.843 -0.324", "F 2.797 1.554 -0.742", "H 0.282 2.019 0.424", "H 1.861 -2.479 -0.888", "H 2.694 -1.119 0.903", "H 1.104 -2.857 1.343", "H 0.458 0.538 -2.939", "H -1.213 1.963 -2.004", "H -1.829 -0.176 -2.904", "H -1.028 -0.071 3.126", "H -3.041 -0.427 1.875", "H -1.962 1.719 1.852", "H 1.875 1.381 -0.233"], "saddle 2": ["O -0.278 0.423 -1.621", "Si 1.056 0.168 -0.646", "Si 1.184 1.740 1.109", "Si 1.221 -2.086 0.019", "Si -2.278 -0.674 0.680", "F 2.286 0.493 -1.680", "F -0.776 2.436 -2.981", "H -1.082 0.120 -1.054", "H 2.600 2.134 1.346", "H 0.645 1.141 2.355", "H 0.399 2.956 0.774", "H 0.521 -2.970 -0.948", "H 2.654 -2.489 0.083", "H 0.627 -2.256 1.368", "H -3.704 -0.143 0.748", "H -1.904 -0.472 2.140", "H -2.595 -2.162 0.744", "H -0.576 1.642 -2.435"], "the products' complex": ["O 2.733 -0.592 1.575", "Si 1.308 -0.068 0.817", "Si -0.706 -0.125 2.047", "Si 1.465 0.846 -1.354", "Si -2.331 -0.593 -1.660", "F 1.081 -1.689 0.206", "F 1.579 1.585 1.467", "H 3.169 0.126 2.057", "H -0.422 -0.293 3.506", "H -1.640 -1.229 1.676", "H -1.485 1.142 1.928", "H 0.976 -0.046 -2.447", "H 2.888 1.167 -1.684", "H 0.715 2.128 -1.493", "H -1.634 0.475 -0.904", "H -1.586 -1.866 -1.526", "H -2.408 -0.209 -3.091", "H -3.703 -0.760 -1.120"]}, "run_times": ["search by a learned potential (OrbMol-v2) plus a model of solvation, 3 runs (12 to 18 atoms): 21 to 1,636 s each on 16 vCPUs (AMD EPYC, Intel Xeon).", "convergence of saddles, with the descents to their ends, by B3LYP-D4 in C-PCM water, in PySCF, 4 runs (18 atoms): 267 to 449 s each on 8 vCPUs (AMD EPYC).", "relaxation of the lowest candidates by B3LYP-D4 in C-PCM water, in PySCF, 3 runs (18 atoms): 175 to 207 s each on 8 vCPUs (AMD EPYC).", "vibrations by B3LYP-D4 in C-PCM water, in PySCF, 6 runs (15 to 18 atoms): 125 to 317 s each on 16 vCPUs (AMD EPYC).", "def2-TZVPD single points in PySCF, in four functionals in SMD water, and in ωB97M-V also in C-PCM and a vacuum, 11 runs (2 to 18 atoms): 11 to 400 s each on 4 vCPUs (AMD EPYC, Intel Xeon).", "relaxation of the lowest candidates by B3LYP-D4 in C-PCM water, in PySCF, 6 runs (2 to 15 atoms): 12 to 141 s each on 4 vCPUs (AMD EPYC).", "search by a learned potential (OrbMol-v2) plus a model of solvation, 3 runs (2 to 5 atoms): 11 to 16 s each on 4 vCPUs (AMD EPYC).", "vibrations by B3LYP-D4 in C-PCM water, in PySCF, 4 runs (2 to 12 atoms): 6 to 212 s each on 4 vCPUs (AMD EPYC)."]}